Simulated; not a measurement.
{"formula": "VMnAs2", "space_group": "P-3m1", "property": "Bader charges", "method": {"name": "r²SCAN, with Bader's analysis of the density", "program": "our DFT code", "known_error": "In our tests on over 100 crystals, our DFT code's and VASP's mean charges of an element differed by 0.01 e in the median, and by about 0.3 e at most, in perchlorates, where our DFT code's match a calculation with all the electrons."}, "notes": ["A Bader charge is not an oxidation state: in a salt it's usually smaller, and in an alloy it also counts how the atoms share the space.", "Our own script averages the atoms' charges, and gives any maximum of the density on a bond between two like atoms of a non-metal or metalloid to those atoms.", "Electrons between the atoms, as in an electride, count as an atom's unless the density has a maximum there.", "The remaining notes are on the crystal's structure and ground state.", "r²SCAN can give a metal moments that are too large, or that the real one lacks, and can choose the wrong order."], "caution": "The crystal's structure or ground state is in some doubt; see the notes after the results.", "values": {"mean_charges_e": {"V": 1.16, "Mn": 0.88, "As": -1.02}, "mean_basin_volumes_Å3": {"V": 10.8, "Mn": 11.2, "As": 22.4}}, "structure": {"cell": {"a": 3.627, "c": 5.856}, "sites": [["V", "1a", 0, 0, 0], ["Mn", "1b", 0, 0, 0.5], ["As", "2d", "1/3", "2/3", 0.2517]], "relaxed_in": "r²SCAN", "starting_structure": "a calculated one from the Alexandria database"}, "ground_state": {"method": "r²SCAN", "program": "our DFT code", "energy_above_hull_meV_per_atom": 22, "magnetic_order": "ferrimagnetic"}, "notes_on_the_results": {"notes": ["The remaining notes are on the crystal's structure and ground state.", "Another structure of this formula, one built by analogy with a form of TcMnAs₂, in space group Pnnm, lies 13 meV per atom below the crystal.", "In its magnetic order, a distortion shifts atoms by up to 0.01 Å, which is averaged out in the structure that is given."]}, "run_times": {"this_property": ["Our DFT code, r²SCAN single point with Bader charges (16 atoms, 900 k-points, spin-polarised): 78 s on 16 vCPUs (AMD EPYC)."]}}